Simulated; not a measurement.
{"formula": "CaFeSi3", "space_group": "I4mm", "property": "magnetic ground state among collinear orders", "method": {"name": "r²SCAN", "program": "dft", "known_error": "On metals of V to Ni other than oxides and halides in our tests, it told rightly whether a magnet has a net moment or is an antiferromagnet in 82 of 96, made strong magnets' net moments 14% too large on average, and gave moments to 13 of 22 that have no magnetic order. Its competing phases and elements may have used any of our builds. Put on one zero, their energies agreed within 0.13 meV per atom in nine of ten, but about one magnetic run in fifty ended in another state."}, "notes": ["The moments are spins alone, and a site's is that within a sphere whose radius is about 0.4 of its atom's shortest bond.", "r²SCAN puts the magnetic metals Cr, Fe and Co too low in energy beside many of their compounds, so one that has been made can seem unstable, most of all where that element is among its competing phases.", "Plain r²SCAN's moments in the antiferromagnetic metals that we tested were about right where the measured ones are large, but 1 to 2 μB too high where those are about 2 μB or less. Plain r²SCAN also gives moments, small or large, to many metals that have no magnetic order."], "caution": "Some of these results are doubtful; see the notes after them.", "structure": {"cell": {"a": 4.017, "c": 9.927}, "sites": [["Ca", "2a", 0, 0, 0], ["Fe", "2a", 0, 0, 0.349], ["Si", "2a", 0, 0, 0.5787], ["Si", "4b", 0, 0.5, 0.2452]], "relaxed_in": "r²SCAN", "starting_structure": "a calculated one from the Open Quantum Materials Database"}, "values": {"magnetic_order": "antiferromagnetic", "kind_of_order_is_decided_in_this_method": false, "net_moment_μB_per_formula_unit": 0.0, "site_moments_μB": {"Fe": [0.87, -0.87]}, "list_of_orders": [{"order": "the ground state's order (spins opposed in all of the Fe–Fe pairs at 4.03 Å)", "energy_meV_per_magnetic_atom": -7.6}, {"order": "spins opposed in half of the Fe–Fe pairs at 4.03 Å (0.7 μB on Fe)", "energy_meV_per_magnetic_atom": -2.7}, {"order": "parallel spins", "energy_meV_per_magnetic_atom": 0}, {"order": "no moments", "energy_meV_per_magnetic_atom": 2.2}]}, "ground_state": {"method": "r²SCAN", "program": "dft", "energy_above_hull_meV_per_atom": 176}, "notes_on_the_results": {"notes": ["By their coarse meshes of k-points, the list's energies can be several meV off.", "The magnetic order is undecided, since the lowest states are too close to rank with confidence. One of them has a net moment of 0.8 μB per formula unit, and the values are for another. Spins are opposed in all of the Fe–Fe pairs at 4.02 Å and in none at 5.68 Å. The spins form alternating (110) layers, 2.8 Å apart. DFT often gives a metal weak moments that the real one lacks, so this one's may not be real.", "This is the lowest state found from nine collinear starts. The list's distances and energies, per Fe, are from rougher runs with fewer k-points, on the structure relaxed from parallel spins. With the two compared states relaxed and with the full k-points, this state lies 1.8 meV per Fe below parallel spins."]}}